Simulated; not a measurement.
{"series": "Core levels of the products of the adsorption of compounds of Mo on amorphous SiO₂ with 4.1 OH per nm²", "what_changes": "the ligands", "about": "These values are gathered from the members' own records, and the series may have further members that aren't given here. A pair of members is compared in the methods that have both. The methods disagree on it if two put it in opposite orders, each by more than any stated margin, and it's otherwise too close to tell if one is within that margin. Signs are counted likewise. A percentage is null where the mean size is within the margin. Agreement between methods doesn't show that they're right.", "quantities": [{"quantity": "Mo 3d5/2 binding energy from the clean face's vacuum level, in eV", "methods_and_checks": ["Plane-wave PAW DFT in VASP 6.6.1, as the difference of total energies with and without a core hole, corrected on a surface for the hole's periodic images. Each functional takes the same structure, which r²SCAN+rVV10 in our DFT code relaxed, mostly from a learned potential's proposal. Each element's binding energies are tied to one measured line, so the functionals' agreement on their size shows little, and it's their changes between members that test them. The runs have a frozen core, and on our test molecules r²SCAN's 2p shifts of Al, Si, P and S were on average 6 to 7% larger than all-electron PySCF's, by up to 0.6 eV, and some metals' were off by as large a share or more. A small shift whose initial- and final-state parts nearly cancel can be off by a larger one. A member with unlike atoms of an element gives the sort that its note names. Unless the quantity names an element, that atom can be of another element from one member to the next, as the one that binds comes first. Outside metals each face has its own zero, its vacuum level, so a change of binding energy between faces includes that of their potentials, and spectra wouldn't show it as it stands. Members can differ in their site and coverage, and their own records have the known errors."], "members": [{"member": "Mo(NMe2)4", "note": "3d5/2 of Mo in C8H25MoN4, bonded to 4 N, and to 2 O of the surface; its sort is unchecked against measurements", "r²SCAN": 233.84, "HSE06": 234.37, "PBEsol": 233.55}, {"member": "Mo(NtBu)2(NMe2)2", "note": "3d5/2 of Mo in C12H31MoN4, bonded to 4 N, and to O of the surface; its sort is unchecked against measurements", "r²SCAN": 235.78, "HSE06": 236.37, "PBEsol": 235.41}], "agreement": {"margin": 0.1, "all methods": {"on_each_member's_sign": {"agree": 2, "disagree": 0}, "on_each_pair's_order": {"agree": 1, "disagree": 0}}, "HSE06 against r²SCAN": {"on_each_member's_sign": {"agree": 2, "disagree": 0}, "on_each_pair's_order": {"agree": 1, "disagree": 0}, "mean_difference": 0.56, "mean_absolute_difference_as_percent_of_the_mean_size": 0.2, "mean_absolute_difference_in_changes_between_members_as_percent_of_their_mean_size": 3.1}, "PBEsol against r²SCAN": {"on_each_member's_sign": {"agree": 2, "disagree": 0}, "on_each_pair's_order": {"agree": 1, "disagree": 0}, "mean_difference": -0.33, "mean_absolute_difference_as_percent_of_the_mean_size": 0.1, "mean_absolute_difference_in_changes_between_members_as_percent_of_their_mean_size": 4.1}}}, {"quantity": "shift of the named atom's line from the free molecule's, in eV", "methods_and_checks": ["Plane-wave PAW DFT in VASP 6.6.1, as the difference of total energies with and without a core hole, corrected on a surface for the hole's periodic images. Each functional takes the same structure, which r²SCAN+rVV10 in our DFT code relaxed, mostly from a learned potential's proposal. Each element's binding energies are tied to one measured line, so the functionals' agreement on their size shows little, and it's their changes between members that test them. The runs have a frozen core, and on our test molecules r²SCAN's 2p shifts of Al, Si, P and S were on average 6 to 7% larger than all-electron PySCF's, by up to 0.6 eV, and some metals' were off by as large a share or more. A small shift whose initial- and final-state parts nearly cancel can be off by a larger one. A member with unlike atoms of an element gives the sort that its note names. Unless the quantity names an element, that atom can be of another element from one member to the next, as the one that binds comes first. Outside metals each face has its own zero, its vacuum level, so a change of binding energy between faces includes that of their potentials, and spectra wouldn't show it as it stands. Members can differ in their site and coverage, and their own records have the known errors."], "members": [{"member": "Mo(NMe2)4", "note": "3d5/2 of Mo in C8H25MoN4, bonded to 4 N, and to 2 O of the surface; counted from free Mo(NMe2)4's Mo bonded to 4 N; its sort is unchecked against measurements", "r²SCAN": 0.34, "HSE06": 0.35, "PBEsol": 0.27}, {"member": "Mo(NtBu)2(NMe2)2", "note": "3d5/2 of Mo in C12H31MoN4, bonded to 4 N, and to O of the surface; counted from free Mo(NtBu)2(NMe2)2's Mo bonded to 4 N; its sort is unchecked against measurements", "r²SCAN": 0.6, "HSE06": 0.61, "PBEsol": 0.57}], "agreement": {"margin": 0.1, "all methods": {"on_each_member's_sign": {"agree": 2, "disagree": 0}, "on_each_pair's_order": {"agree": 1, "disagree": 0}}, "HSE06 against r²SCAN": {"on_each_member's_sign": {"agree": 2, "disagree": 0}, "on_each_pair's_order": {"agree": 1, "disagree": 0}, "mean_difference": 0.01, "mean_absolute_difference_as_percent_of_the_mean_size": 2.1, "mean_absolute_difference_in_changes_between_members_as_percent_of_their_mean_size": 0.0}, "PBEsol against r²SCAN": {"on_each_member's_sign": {"agree": 2, "disagree": 0}, "on_each_pair's_order": {"agree": 1, "disagree": 0}, "mean_difference": -0.05, "mean_absolute_difference_as_percent_of_the_mean_size": 10.6, "mean_absolute_difference_in_changes_between_members_as_percent_of_their_mean_size": 15.4}}}, {"quantity": "N 1s binding energy from the clean face's vacuum level, in eV", "methods_and_checks": ["Plane-wave PAW DFT in VASP 6.6.1, as the difference of total energies with and without a core hole, corrected on a surface for the hole's periodic images. Each functional takes the same structure, which r²SCAN+rVV10 in our DFT code relaxed, mostly from a learned potential's proposal. Each element's binding energies are tied to one measured line, so the functionals' agreement on their size shows little, and it's their changes between members that test them. The runs have a frozen core, and on our test molecules r²SCAN's 2p shifts of Al, Si, P and S were on average 6 to 7% larger than all-electron PySCF's, by up to 0.6 eV, and some metals' were off by as large a share or more. A small shift whose initial- and final-state parts nearly cancel can be off by a larger one. A member with unlike atoms of an element gives the sort that its note names. Unless the quantity names an element, that atom can be of another element from one member to the next, as the one that binds comes first. Outside metals each face has its own zero, its vacuum level, so a change of binding energy between faces includes that of their potentials, and spectra wouldn't show it as it stands. Members can differ in their site and coverage, and their own records have the known errors."], "members": [{"member": "Mo(NMe2)4", "note": "1s of N in C8H25MoN4, bonded to H, 2 C and Mo; its sort is unchecked against measurements", "r²SCAN": 404.91, "HSE06": 404.99, "PBEsol": 404.94}, {"member": "Mo(NtBu)2(NMe2)2", "note": "1s of N in C12H31MoN4, bonded to H, 2 C and Mo; its sort is unchecked against measurements", "r²SCAN": 405.17, "HSE06": 405.26, "PBEsol": 405.23}], "agreement": {"margin": 0.1, "all methods": {"on_each_member's_sign": {"agree": 2, "disagree": 0}, "on_each_pair's_order": {"agree": 1, "disagree": 0}}, "HSE06 against r²SCAN": {"on_each_member's_sign": {"agree": 2, "disagree": 0}, "on_each_pair's_order": {"agree": 1, "disagree": 0}, "mean_difference": 0.085, "mean_absolute_difference_as_percent_of_the_mean_size": 0.0, "mean_absolute_difference_in_changes_between_members_as_percent_of_their_mean_size": 3.8}, "PBEsol against r²SCAN": {"on_each_member's_sign": {"agree": 2, "disagree": 0}, "on_each_pair's_order": {"agree": 1, "disagree": 0}, "mean_difference": 0.045, "mean_absolute_difference_as_percent_of_the_mean_size": 0.0, "mean_absolute_difference_in_changes_between_members_as_percent_of_their_mean_size": 11.5}}}, {"quantity": "C 1s binding energy from the clean face's vacuum level, in eV", "methods_and_checks": ["Plane-wave PAW DFT in VASP 6.6.1, as the difference of total energies with and without a core hole, corrected on a surface for the hole's periodic images. Each functional takes the same structure, which r²SCAN+rVV10 in our DFT code relaxed, mostly from a learned potential's proposal. Each element's binding energies are tied to one measured line, so the functionals' agreement on their size shows little, and it's their changes between members that test them. The runs have a frozen core, and on our test molecules r²SCAN's 2p shifts of Al, Si, P and S were on average 6 to 7% larger than all-electron PySCF's, by up to 0.6 eV, and some metals' were off by as large a share or more. A small shift whose initial- and final-state parts nearly cancel can be off by a larger one. A member with unlike atoms of an element gives the sort that its note names. Unless the quantity names an element, that atom can be of another element from one member to the next, as the one that binds comes first. Outside metals each face has its own zero, its vacuum level, so a change of binding energy between faces includes that of their potentials, and spectra wouldn't show it as it stands. Members can differ in their site and coverage, and their own records have the known errors."], "members": [{"member": "Mo(NMe2)4", "note": "1s of C in C8H25MoN4, bonded to 3 H and N; its sort is unchecked against measurements", "r²SCAN": 290.32, "HSE06": 290.34, "PBEsol": 290.28}, {"member": "Mo(NtBu)2(NMe2)2", "note": "1s of C in C12H31MoN4, bonded to 3 H and N; its sort is unchecked against measurements", "r²SCAN": 290.72, "HSE06": 290.71, "PBEsol": 290.69}], "agreement": {"margin": 0.1, "all methods": {"on_each_member's_sign": {"agree": 2, "disagree": 0}, "on_each_pair's_order": {"agree": 1, "disagree": 0}}, "HSE06 against r²SCAN": {"on_each_member's_sign": {"agree": 2, "disagree": 0}, "on_each_pair's_order": {"agree": 1, "disagree": 0}, "mean_difference": 0.005, "mean_absolute_difference_as_percent_of_the_mean_size": 0.0, "mean_absolute_difference_in_changes_between_members_as_percent_of_their_mean_size": 7.5}, "PBEsol against r²SCAN": {"on_each_member's_sign": {"agree": 2, "disagree": 0}, "on_each_pair's_order": {"agree": 1, "disagree": 0}, "mean_difference": -0.035, "mean_absolute_difference_as_percent_of_the_mean_size": 0.0, "mean_absolute_difference_in_changes_between_members_as_percent_of_their_mean_size": 2.5}}}, {"quantity": "shift from the substrate's own line, of a surface atom that the species has changed, in eV", "methods_and_checks": ["Plane-wave PAW DFT in VASP 6.6.1, as the difference of total energies with and without a core hole, corrected on a surface for the hole's periodic images. Each functional takes the same structure, which r²SCAN+rVV10 in our DFT code relaxed, mostly from a learned potential's proposal. Each element's binding energies are tied to one measured line, so the functionals' agreement on their size shows little, and it's their changes between members that test them. The runs have a frozen core, and on our test molecules r²SCAN's 2p shifts of Al, Si, P and S were on average 6 to 7% larger than all-electron PySCF's, by up to 0.6 eV, and some metals' were off by as large a share or more. A small shift whose initial- and final-state parts nearly cancel can be off by a larger one. A member with unlike atoms of an element gives the sort that its note names. Unless the quantity names an element, that atom can be of another element from one member to the next, as the one that binds comes first. Outside metals each face has its own zero, its vacuum level, so a change of binding energy between faces includes that of their potentials, and spectra wouldn't show it as it stands. Members can differ in their site and coverage, and their own records have the known errors."], "members": [{"member": "Mo(NMe2)4", "note": "1s of surface O bonded to Si, and to Mo of the species; its sort is unchecked against measurements", "r²SCAN": -2.21, "HSE06": -2.19, "PBEsol": -2.07}, {"member": "Mo(NtBu)2(NMe2)2", "note": "1s of surface O bonded to Si, and to Mo of the species; its sort is unchecked against measurements", "r²SCAN": -1.91, "HSE06": -1.89, "PBEsol": -1.79}], "agreement": {"margin": 0.1, "all methods": {"on_each_member's_sign": {"agree": 2, "disagree": 0}, "on_each_pair's_order": {"agree": 1, "disagree": 0}}, "HSE06 against r²SCAN": {"on_each_member's_sign": {"agree": 2, "disagree": 0}, "on_each_pair's_order": {"agree": 1, "disagree": 0}, "mean_difference": 0.02, "mean_absolute_difference_as_percent_of_the_mean_size": 1.0, "mean_absolute_difference_in_changes_between_members_as_percent_of_their_mean_size": 0.0}, "PBEsol against r²SCAN": {"on_each_member's_sign": {"agree": 2, "disagree": 0}, "on_each_pair's_order": {"agree": 1, "disagree": 0}, "mean_difference": 0.13, "mean_absolute_difference_as_percent_of_the_mean_size": 6.3, "mean_absolute_difference_in_changes_between_members_as_percent_of_their_mean_size": 6.7}}}]}